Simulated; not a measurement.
{"series": "Loss of thf from M(OMe)4(thf) as a neutral molecule, in the gas", "what_changes": "the central atom, M", "about": "These values are gathered from the members' own records, and the series may have further members that aren't given here. A pair of members is compared in the methods that have both. The methods disagree on it if two put it in opposite orders, each by more than any stated margin, and it's otherwise too close to tell if one is within that margin. Signs are counted likewise. A percentage is null where the mean size is within the margin. Agreement between methods doesn't show that they're right.", "quantities": [{"quantity": "the reaction's enthalpy at 298 K, in kJ/mol", "methods_and_checks": ["Single points, in Gaussian bases, on PBE0-D3(BJ) structures, with shared vibrational and spin–orbit terms. CCSD(T) is in a triple-zeta basis, with MP2's correction to quadruple zeta. A member may never have been made. The check that follows covers only the members that are marked as within it. On 25 measured binding enthalpies of neutral ligands (mostly CO on transition metals, and amines and ethers on group 13), ωB97M-V is off by a mean of 13 kJ/mol (12%), and misses the marks that were set beforehand."], "members": [{"member": "Ti(OMe)4(thf)", "ωB97M-V": 45.0, "PBE0-D3(BJ)": 34.8, "r²SCAN-D4": 42.2, "ωB97M(2)": 46.2, "CCSD(T)": 52.8}, {"member": "Zr(OMe)4(thf)", "ωB97M-V": 52.9, "PBE0-D3(BJ)": 43.7, "r²SCAN-D4": 50.4, "ωB97M(2)": 51.6, "CCSD(T)": 55.0}, {"member": "Hf(OMe)4(thf)", "ωB97M-V": 56.7, "PBE0-D3(BJ)": 45.7, "r²SCAN-D4": 52.7, "ωB97M(2)": 56.6, "CCSD(T)": 56.5}], "agreement": {"margin": 4.0, "all methods": {"on_each_member's_sign": {"agree": 3, "disagree": 0}, "on_each_pair's_order": {"agree": 0, "disagree": 0, "too_close_to_tell": 3}}, "PBE0-D3(BJ) against ωB97M-V": {"on_each_member's_sign": {"agree": 3, "disagree": 0}, "on_each_pair's_order": {"agree": 2, "disagree": 0, "too_close_to_tell": 1}, "mean_difference": -10.1, "mean_absolute_difference_as_percent_of_the_mean_size": 19.7, "mean_absolute_difference_in_changes_between_members_as_percent_of_their_mean_size": 15.4}, "r²SCAN-D4 against ωB97M-V": {"on_each_member's_sign": {"agree": 3, "disagree": 0}, "on_each_pair's_order": {"agree": 2, "disagree": 0, "too_close_to_tell": 1}, "mean_difference": -3.1, "mean_absolute_difference_as_percent_of_the_mean_size": 6.0, "mean_absolute_difference_in_changes_between_members_as_percent_of_their_mean_size": 12.8}, "ωB97M(2) against ωB97M-V": {"on_each_member's_sign": {"agree": 3, "disagree": 0}, "on_each_pair's_order": {"agree": 2, "disagree": 0, "too_close_to_tell": 1}, "mean_difference": -0.0667, "mean_absolute_difference_as_percent_of_the_mean_size": 1.7, "mean_absolute_difference_in_changes_between_members_as_percent_of_their_mean_size": 21.4}, "CCSD(T) against ωB97M-V": {"on_each_member's_sign": {"agree": 3, "disagree": 0}, "on_each_pair's_order": {"agree": 0, "disagree": 0, "too_close_to_tell": 3}, "mean_difference": 3.23, "mean_absolute_difference_as_percent_of_the_mean_size": 6.5, "mean_absolute_difference_in_changes_between_members_as_percent_of_their_mean_size": 68.4}}}, {"quantity": "the length of the bond that breaks, in Å", "methods_and_checks": ["Relaxed in PBE0-D3(BJ), in the DFT code. On 33 measured gas-phase bond lengths, PBE0-D3(BJ) is off by a mean of 0.009 Å (0.5%), and passes the marks that were set beforehand."], "members": [{"member": "Ti(OMe)4(thf)", "PBE0-D3(BJ)": 2.356}, {"member": "Zr(OMe)4(thf)", "PBE0-D3(BJ)": 2.436}, {"member": "Hf(OMe)4(thf)", "PBE0-D3(BJ)": 2.396}]}]}